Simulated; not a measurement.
{"formula": "Cu3VO6", "space_group": "Cmc2_1", "property": "dielectric response", "method": {"name": "r²SCAN finite displacements for the vibrations and the Born charges, by forces and Berry phases, and HSE06 perturbation theory for the electronic permittivity, at 0 K, in its magnetic order", "program": "dft", "known_error": "In our tests of this method on magnetic insulators in which HSE06 gave a value, most of them with a U, the electronic permittivity was typically 5% from the measured one (12 crystals, whose mean errors reached 10%), and the static one typically 7% (15, many measured at room temperature, whose mean errors reached 21%)."}, "notes": ["Perturbation theory here doesn't take r²SCAN with spin, so the electronic permittivity is HSE06's, on the same structure.", "The indices and the reflectance, at normal incidence, hold well below the gap and above the vibrations, and the polarisability is by Clausius and Mossotti's relation. A single permittivity is a mean over directions, and the single index and the reflectance follow from the mean electronic permittivity. The principal indices are listed lowest first, and the birefringence is their spread.", "Tensors have x along a and y in the plane of a and b, and a Born tensor is that of the atom at its site's listed position, with a row for each direction of the field. An element's sites are numbered in the structure's order.", "The listed frequencies are harmonic, at Γ and transverse, with each degenerate set given once. Stability away from Γ wasn't calculated.", "The static permittivity is for a cell that keeps its shape, so it leaves out any part from a piezoelectric strain.", "The remaining notes are on the crystal's structure and ground state.", "r²SCAN can choose the wrong magnetic order, or give one to a crystal that really has none."], "caution": "Some of these results are doubtful; see the notes after them.", "values": {"static_permittivity": 11.3, "electronic_permittivity": 4.81, "ionic_permittivity": 6.49, "refractive_index": 2.19, "principal_refractive_indices": [1.917, 2.218, 2.414], "birefringence": 0.497, "reflectance_below_the_gap": 0.14, "electronic_polarisability_Å3_per_formula_unit": 16.6, "static_permittivity_tensor": [[8.48, 0, 0], [0, 10.5, 0], [0, 0, 14.9]], "electronic_permittivity_tensor": [[4.92, 0, 0], [0, 3.67, 0], [0, 0, 5.83]], "born_charges_e": [{"site": "Cu1", "mean": 1.89, "tensor": [[1.01, 0, 0], [0, 0.44, -0.42], [0, -0.32, 4.21]]}, {"site": "Cu2", "mean": 2.3, "tensor": [[3.09, 0.25, -0.15], [0.27, 1.91, -0.16], [0.05, 0.02, 1.9]]}, {"site": "V", "mean": 4.1, "tensor": [[3.37, 0, 0], [0, 3.86, 0.5], [0, -0.78, 5.07]]}, {"site": "O1", "mean": -2.32, "tensor": [[-1.85, 0, 0], [0, -1.19, -1.36], [0, -0.98, -3.92]]}, {"site": "O2", "mean": -2.37, "tensor": [[-2.05, 0, 0], [0, -2.22, 1.25], [0, 1.59, -2.83]]}, {"site": "O3", "mean": -1.32, "tensor": [[-1.07, -0.09, 0.06], [-0.5, -0.59, -0.09], [-0.13, -0.14, -2.3]]}, {"site": "O4", "mean": -1.63, "tensor": [[-2.27, 1.12, 0.34], [1.39, -1.76, -0.2], [0.14, -0.15, -0.86]]}], "infrared_active_frequencies_cm-1": [60, 68, 74, 79, 104, 133, 141, 154, 173, 188, 188, 208, 211, 246, 250, 255, 275, 296, 301, 330, 331, 356, 360, 377, 379, 380, 420, 425, 431, 447, 502, 514, 593, 594, 645, 645, 651, 668, 677, 736, 749, 887, 925, 940], "permittivity_that_each_adds": [1.5, 0.33, 1.1, 0.12, 0.1, 0.02, 0.0, 0.15, 0.02, 0.32, 0.02, 0.25, 0.02, 0.02, 0.02, 0.18, 0.07, 0.0, 0.02, 0.0, 0.28, 0.01, 0.01, 0.01, 0.01, 0.0, 0.09, 0.05, 0.02, 0.02, 0.1, 0.13, 0.01, 0.22, 0.0, 0.11, 0.64, 0.0, 0.03, 0.07, 0.12, 0.17, 0.0, 0.09], "other_optical_frequencies_cm-1": [52, 62, 150, 183, 193, 264, 302, 313, 416, 482, 540, 638, 916], "highest_polar_longitudinal_frequency_cm-1": 985}, "structure": {"cell": {"a": 7.934, "b": 11.853, "c": 5.303}, "sites": [["Cu", "4a", 0, 0.0074, 0], ["Cu", "8b", 0.181, 0.3916, 0.13], ["V", "4a", 0, 0.3018, 0.5988], ["O", "4a", 0, 0.3374, 0.9235], ["O", "4a", 0, 0.4192, 0.3877], ["O", "8b", 0.1581, 0.0036, 0.7493], ["O", "8b", 0.1693, 0.2247, 0.5321]], "relaxed_in": "r²SCAN", "starting_structure": "a calculated one from the Alexandria database"}, "ground_state": {"method": "r²SCAN", "program": "dft", "energy_above_hull_meV_per_atom": 64, "magnetic_order": "antiferromagnetic"}, "notes_on_the_results": {"notes": ["Of the 6.49 that the ions add to the mean permittivity, 1.50 comes from the vibration at 60 cm⁻¹ (kinetic energy 70% Cu, 16% O and 14% V), 1.10 from that at 74 cm⁻¹ (82% Cu and 17% O) and 0.64 from that at 651 cm⁻¹ (71% O and 25% V). The polar vibrations' mean frequency, weighted by what each adds and taken over inverse squares, is 92 cm⁻¹.", "The lowest optical vibration's kinetic energy is 70% O and 28% Cu, and the highest one's 87% O and 12% V.", "Where the gap without exact exchange is narrow or closed, as it is here, HSE06's electronic permittivity can be far off.", "For comparison, the crystal was relaxed again and calculated wholly in PBEsol, with a U of 7 eV on Cu and 2.4 eV on V. Its volume there is 1.0% larger. Its gap on the k-mesh is then 0.82 eV. That gives a mean electronic permittivity of 6.44 and a static one of 13.8, with the lowest vibration at 46 cm⁻¹. That relaxation, and any run in PBEsol with phonons or Berry phases, count in this record's times, but not in its values.", "The remaining notes are on the crystal's structure and ground state.", "Without a U, the gap in r²SCAN of a compound with moments on an open d shell can be several times too narrow."]}, "run_times": {"this_property": ["r²SCAN finite-difference Γ-point phonons with their ground state (40 atoms, 48 k-points, spin-polarised): 40 min on 16 vCPUs (Intel Xeon 6975P-C).", "r²SCAN single point with Berry-phase polarisation, 9 runs (40 atoms, 140 k-points, spin-polarised): 4.2 to 13 min each on 4 vCPUs (Intel Xeon), summing to 70 min.", "r²SCAN single point with Berry-phase polarisation, 10 runs (40 atoms, 140 k-points, spin-polarised): 8 to 9 s each on one H100 GPU, summing to 83 s.", "r²SCAN single point with Berry-phase polarisation, 16 runs (40 atoms, 140 k-points, spin-polarised): 87 s to 5.6 min each on 16 vCPUs, summing to 44 min.", "HSE06 single point (40 atoms, 16 k-points, spin-polarised): 2.7 min on 16 vCPUs (Intel Xeon).", "HSE06 DFPT permittivity and Born charges with their ground state (40 atoms, 16 k-points, further k-points of its own for the field's response, spin-polarised): 15 min on 32 vCPUs (AMD EPYC).", "PBEsol+U single point, 4 runs (40 atoms, spin-polarised): from 33 s (24 k-points) to 4.4 min (96 k-points) on 4 vCPUs, summing to 9.9 min.", "PBEsol+U search for the lowest filling of the orbitals (40 atoms, 6 k-points, spin-polarised, light settings): 5.5 min on 4 vCPUs (Intel Xeon Platinum 8488C).", "PBEsol+U relaxation (40 atoms, 36 k-points, spin-polarised, 7 steps): 2.1 min on 4 vCPUs (Intel Xeon 6975P-C).", "PBEsol+U single point with band energies (40 atoms, 96 k-points, bands at 85 k-points, spin-polarised): 2.4 min on 16 vCPUs (Intel Xeon 6975P-C).", "PBEsol+U single point with band energies, 2 runs (40 atoms, 96 k-points, spin-polarised): 5.1 min (bands at 17 k-points) and 6.2 min (bands at 36 k-points) on 4 vCPUs (Intel Xeon).", "PBEsol+U DFPT Γ-point phonons, permittivity and Born charges with their ground state (40 atoms, 48 k-points, further k-points of its own for the field's response, spin-polarised): 19 min on 16 vCPUs (AMD EPYC).", "Together these used 44 vCPU-hours and 83 s of an H100."]}}